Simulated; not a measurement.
{"material": "Ti₄P₃ on β-Ga₂O₃(001)", "family": "contacts to zinc oxide and gallium oxide", "design": {"semiconductor": "beta-Ga2O3", "face": "(001)", "contact": "Ti4P3"}, "name": "Ti₄P₃ on β-Ga₂O₃(001)", "semiconductor": "beta-Ga2O3", "semiconductor_face": "(001)", "contact": "Ti4P3", "contact_structure": "relaxed from COD 1539452", "contact_space_group": "I-43d", "spin": "none, so any magnetic order is left out", "terminating_element": null, "segregated_element": null, "method": "Periodic cells of alternating semiconductor and contact, each with two interfaces and its own orientation of the contact, which takes the strain. The learned potential PET-MAD chose each cell's endings and arrangement. The DFT code then relaxed all but the semiconductor's middle in r²SCAN (PAW, 480 eV). A barrier joins r²SCAN's Fermi level to the bulk's HSE06 band edges through the electrostatic potential in that middle. It and the interface energy are means of the cell's two interfaces. The interface energy is against the bulk semiconductor and the strained contact, whose strain energy is the learned potential's, at the chemical potentials given, which are in the middle of any range that is left free, and against the pure element for any added atoms. That with no reservoir has each cell at the potentials that favour it least, of those that the two crystals allow. A relaxation has settled once its forces are under 0.12 eV/Å and the next step promises under 0.03 eV, or once they are under 0.35 eV/Å and two steps have gained under 0.03 eV.", "check_against_measurements": {"summary": "This method failed its comparison with measurements on such contacts. Against published electron barriers of 28 contacts on ZnO and β-Ga₂O₃, it was 0.57 eV off (root mean square), and 0.28 eV too low on average. The difference between two contacts was 0.75 eV off, which is worse than the 0.25 eV of predicting none, as it makes barriers vary with the metal far more than measured ones do. Compounds and interface energies are unchecked. That comparison came before the search was made to favour stoichiometric faces, and a rerun of most of its cases was still worse than predicting none. The calculated gaps of ZnO and β-Ga₂O₃ are only 2.50 and 4.19 eV, against a measured 3.35 (as quoted in Allen's thesis, University of Canterbury, 2008) and 4.88 (as quoted by Mock et al., Physical Review B 96, 245205, 2017), so hole barriers are probably too low. So these values are this method's, and aren't known to be a real contact's.", "properties": {}}, "notes": ["every interface is clean and at 0 K; the search lets the outer 3 to 4 Å of each crystal mix, which for a reactive metal can take up most or all of the contact, as that may be only 11 Å thick", "the search is short and can miss the lowest arrangement, and the barriers have no image lowering or band bending", "the k-mesh is shifted to leave out the zone's centre, so states at a band's very edge aren't sampled; a negative barrier means that the Fermi level lies in the band, and its size is rough", "in choosing the cells, any more or less O than a stoichiometric face has was priced at whichever end of the semiconductor's range of chemical potentials favours it least"], "caution": "Some of these results are doubtful; see the notes after them.", "electron_barrier_eV": -0.05, "hole_barrier_eV": 4.24, "hse06_band_gap_eV": 4.19, "interface_energy_J_per_m2": -1.18, "interface_energy_with_no_reservoir_J_per_m2": 1.26, "values_are": "means over the cells", "cells_without_a_result": 0, "barrier_standard_error_eV": 0.27, "barrier_standard_error_is": "from the 0.27 eV by which such a contact's cells usually scatter", "chemical_potentials_against_the_elements_eV": {"Ga": -2.61, "O": -1.74, "Ti": -1.1, "P": -1.47}, "cells": [{"contact_face": "(110)", "contact_strains_percent": [1.4, -5.5], "area_angstrom2": 74.5, "formula": "Ga63O105P36Ti52", "electron_barrier_eV": -0.05, "hole_barrier_eV": 4.24, "interface_energy_J_per_m2": -1.18, "rough_electron_barriers_at_the_semiconductors_upper_and_lower_faces_from_the_field_in_its_middle_eV": [-0.13, 0.02], "k_mesh": [4, 2, 1], "largest_force_eV_per_angstrom": 0.163, "relaxation_settled": true, "thickest_mixed_layer_angstrom": 1.4, "contact_atoms": 88, "contact_atoms_over_3.6_angstrom_from_the_semiconductors": 57, "structure_from_the_learned_potential": {"lattice_angstrom": [[-1.519, 6.128, 0.0], [-12.153, 0.0, 0.0], [-5.747, -0.844, 41.413]], "species": ["Ti", "Ti", "Ti", "Ti", "P", "Ti", "Ti", "P", "P", "P", "P", "P", "Ti", "O", "Ti", "Ti", "Ti", "O", "Ti", "O", "O", "O", "Ti", "O", "O", "O", "O", "Ga", "O", "O", "O", "Ga", "Ga", "O", "Ga", "Ga", "Ga", "Ga", "O", "O", "O", "O", "O", "O", "O", "O", "Ga", "Ga", "Ga", "Ga", "O", "O", "O", "O", "Ga", "Ga", "Ga", "Ga", "O", "O", "O", "O", "O", "O", "O", "O", "Ga", "Ga", "Ga", "Ga", "O", "O", "O", "O", "Ga", "Ga", "Ga", "Ga", "O", "O", "O", "O", "O", "O", "O", "O", "Ga", "Ga", "Ga", "Ga", "O", "O", "O", "O", "Ga", "Ga", "Ga", "Ga", "O", "O", "O", "O", "O", "O", "O", "O", "Ga", "Ga", "Ga", "Ga", "O", "O", "O", "O", "Ga", "Ga", "Ga", "Ga", "O", "O", "O", "O", "O", "O", "O", "O", "Ga", "Ga", "Ga", "Ga", "O", "O", "O", "O", "Ga", "Ga", "Ga", "Ga", "O", "O", "O", "O", "O", "O", "O", "O", "Ga", "Ga", "Ga", "Ga", "O", "O", "O", "O", "Ga", "Ga", "Ga", "Ga", "O", "O", "O", "O", "O", "O", "O", "O", "Ga", "Ga", "Ga", "Ga", "O", "Ga", "O", "O", "O", "Ga", "Ga", "Ga", "O", "O", "O", "O", "O", "O", "O", "Ti", "O", "Ti", "Ti", "Ti", "Ti", "P", "Ti", "P", "P", "P", "P", "Ti", "P", "Ti", "Ti", "Ti", "Ti", "Ti", "P", "P", "Ti", "Ti", "P", "P", "Ti", "Ti", "P", "P", "Ti", "Ti", "Ti", "Ti", "P", "P", "Ti", "Ti", "P", "P", "Ti", "Ti", "P", "P", "Ti", "Ti", "Ti", "Ti", "P", "P", "Ti", "Ti", "P", "P", "Ti", "Ti", "P", "P", "Ti", "Ti", "Ti", "Ti", "P", "P", "Ti", "Ti", "P", "P", "Ti", "Ti", "P", "P"], "cartesian_positions_angstrom": [[-3.639, 0.632, -15.446], [-10.286, 3.425, -15.337], [-9.491, 0.403, -15.324], [-4.287, 3.588, -15.092], [-12.417, 4.575, -14.664], [-0.789, 0.075, -14.62], [-7.633, 3.205, -14.345], [-5.665, 1.604, -14.127], [-9.275, 5.185, -14.01], [-2.292, 2.272, -14.034], [-4.687, 5.433, -13.552], [-9.581, 1.864, -13.31], [-12.065, 2.664, -12.907], [-12.239, 0.507, -12.772], [-7.482, 5.721, -12.491], [-12.002, 5.715, -12.465], [-3.912, 1.49, -12.424], [-7.173, 3.814, -12.305], [-2.948, 4.928, -12.068], [-11.008, 4.065, -11.888], [-1.334, 3.967, -11.773], [-4.084, 3.432, -11.7], [-7.567, 2.265, -11.353], [-7.22, 0.332, -11.177], [-4.504, 0.302, -10.885], [-10.572, 0.095, -10.63], [-3.071, 6.065, -10.63], [-10.533, 3.4, -10.241], [-9.029, 2.306, -10.181], [-12.049, 2.265, -10.073], [-6.144, 2.307, -10.042], [-1.424, 3.28, -10.012], [-4.577, 3.217, -9.928], [-2.936, 2.26, -9.799], [-6.006, 0.409, -9.504], [-12.134, 0.403, -9.493], [-3.038, 0.384, -9.458], [-9.201, 0.484, -9.37], [-10.557, 4.687, -8.924], [-7.569, 4.788, -8.819], [-4.572, 4.656, -8.81], [-1.466, 4.66, -8.796], [-7.646, 0.664, -8.247], [-4.507, 0.675, -8.158], [-1.475, 0.586, -8.119], [-10.645, 0.621, -8.084], [-9.044, 4.82, -7.516], [-6.142, 4.826, -7.449], [-3.045, 4.845, -7.353], [-12.148, 4.833, -7.369], [-9.118, 2.903, -7.253], [-12.163, 2.912, -7.22], [-6.061, 2.899, -7.206], [-3.026, 2.936, -7.126], [-7.595, 1.95, -6.847], [-1.518, 1.928, -6.795], [-4.548, 1.948, -6.773], [-10.632, 1.989, -6.776], [-1.511, 5.215, -6.259], [-10.598, 5.147, -6.316], [-7.61, 5.225, -6.264], [-4.591, 5.201, -6.283], [-10.636, 1.482, -5.045], [-7.603, 1.501, -5.079], [-4.554, 1.471, -5.034], [-1.514, 1.474, -5.044], [-1.519, 4.751, -4.484], [-10.634, 4.751, -4.484], [-7.596, 4.751, -4.484], [-4.557, 4.751, -4.484], [-12.153, 3.757, -4.196], [-9.115, 3.757, -4.196], [-6.076, 3.757, -4.196], [-3.038, 3.757, -4.196], [-12.153, 1.848, -3.866], [-9.115, 1.848, -3.866], [-6.076, 1.848, -3.866], [-3.038, 1.848, -3.866], [-1.519, 6.085, -3.178], [-10.634, 6.085, -3.178], [-7.596, 6.085, -3.178], [-4.557, 6.085, -3.178], [-10.634, 2.013, -2.462], [-7.596, 2.013, -2.462], [-4.557, 2.013, -2.462], [-1.519, 2.013, -2.462], [-10.634, 0.123, -1.775], [-7.596, 0.123, -1.775], [-4.557, 0.123, -1.775], [-1.519, 0.123, -1.775], [-12.153, 4.341, -1.445], [-9.115, 4.341, -1.445], [-6.076, 4.341, -1.445], [-3.038, 4.341, -1.445], [-10.634, 3.348, -1.156], [-7.596, 3.348, -1.156], [-4.557, 3.348, -1.156], [-1.519, 3.348, -1.156], [-12.153, 0.476, -0.616], [-9.115, 0.476, -0.616], [-6.076, 0.476, -0.616], [-3.038, 0.476, -0.616], [-10.634, 2.88, 0.616], [-7.596, 2.88, 0.616], [-4.557, 2.88, 0.616], [-1.519, 2.88, 0.616], [-12.153, 0.008, 1.156], [-9.115, 0.008, 1.156], [-6.076, 0.008, 1.156], [-3.038, 0.008, 1.156], [-12.153, 5.143, 1.445], [-9.115, 5.143, 1.445], [-6.076, 5.143, 1.445], [-3.038, 5.143, 1.445], [-12.153, 3.233, 1.775], [-9.115, 3.233, 1.775], [-6.076, 3.233, 1.775], [-3.038, 3.233, 1.775], [-12.153, 1.343, 2.462], [-9.115, 1.343, 2.462], [-6.076, 1.343, 2.462], [-3.038, 1.343, 2.462], [-10.634, 3.399, 3.178], [-7.596, 3.399, 3.178], [-4.557, 3.399, 3.178], [-1.519, 3.399, 3.178], [-10.634, 1.509, 3.866], [-7.596, 1.509, 3.866], [-4.557, 1.509, 3.866], [-1.519, 1.509, 3.866], [-12.153, 5.727, 4.196], [-9.115, 5.727, 4.196], [-6.076, 5.727, 4.196], [-3.038, 5.727, 4.196], [-10.634, 4.734, 4.484], [-7.596, 4.734, 4.484], [-4.557, 4.734, 4.484], [-1.519, 4.734, 4.484], [-12.156, 1.862, 5.083], [-9.116, 1.86, 5.045], [-6.073, 1.887, 5.055], [-3.032, 1.891, 5.059], [-10.669, 4.294, 6.289], [-7.601, 4.228, 6.245], [-4.556, 4.271, 6.282], [-1.499, 4.348, 6.351], [-9.082, 1.352, 6.769], [-3.047, 1.408, 6.799], [-12.15, 1.371, 6.827], [-6.064, 1.453, 6.81], [-4.562, 0.406, 7.135], [-7.554, 0.406, 7.175], [-10.618, 0.438, 7.244], [-1.533, 0.426, 7.224], [-9.118, 4.604, 7.357], [-6.1, 4.606, 7.36], [-3.055, 4.636, 7.409], [-12.143, 4.654, 7.52], [-9.074, 2.714, 8.063], [-3.001, 2.768, 8.135], [-6.069, 2.783, 8.165], [-12.14, 2.691, 8.242], [-7.605, 4.792, 8.769], [-10.621, 4.737, 8.85], [-4.482, 4.823, 8.878], [-1.381, 4.7, 9.172], [-10.517, 2.734, 9.322], [-1.58, 2.809, 9.498], [-7.57, 3.0, 9.592], [-4.518, 3.04, 9.61], [-4.545, 1.156, 9.709], [-6.069, 0.172, 9.807], [-7.624, 1.11, 9.899], [-1.372, 0.962, 9.961], [-10.632, 0.944, 10.004], [-3.004, 0.148, 10.016], [-10.601, 6.114, 10.108], [-13.616, 6.04, 10.522], [-9.202, 3.154, 10.657], [-6.044, 3.395, 10.814], [-2.933, 2.958, 10.896], [-7.556, 5.646, 11.498], [-11.958, 2.807, 11.718], [-10.319, 5.33, 11.731], [-5.018, 6.044, 11.747], [-10.234, 3.495, 12.203], [-13.493, 5.652, 12.321], [-6.141, 4.569, 12.36], [-3.916, 1.704, 12.584], [-1.622, 3.361, 12.679], [-8.791, 6.061, 12.864], [-9.179, 1.39, 13.407], [-11.657, 1.407, 13.432], [-3.961, 4.081, 13.46], [-8.368, 4.046, 13.885], [-1.958, 1.257, 13.928], [-5.237, 0.616, 14.388], [-1.987, 5.286, 14.506], [-12.04, 3.852, 14.523], [-7.091, 2.163, 14.711], [-10.8, 5.872, 15.26], [-4.687, 5.683, 15.303], [-3.83, 2.587, 15.365], [-9.952, 2.773, 15.363], [-11.367, 0.74, 15.932], [-5.987, 3.695, 16.165], [-7.972, 5.3, 16.033], [-1.136, 2.263, 16.055], [-8.005, 1.219, 16.682], [-2.694, 4.306, 16.652], [-5.514, 1.496, 17.412], [-12.344, 4.594, 17.203], [-9.906, 4.177, 17.287], [-3.102, 1.038, 17.288], [-10.417, 1.693, 17.958], [-5.08, 4.771, 18.07], [-7.763, 3.212, 18.01], [-0.905, 0.161, 17.996], [-7.267, 5.638, 18.726], [-12.578, 2.608, 18.671], [-9.688, 6.111, 18.757], [-2.84, 3.037, 18.74], [-5.326, 2.784, 19.408], [-12.218, 5.851, 19.32], [-3.777, 0.693, 19.982], [-10.647, 3.762, 19.91], [-8.677, 2.247, 20.017], [-3.341, 5.301, 20.012], [-7.276, 4.262, 20.696], [-0.46, 1.209, 20.68], [-6.535, 1.197, 20.722], [-1.213, 4.266, 20.734], [-9.433, 5.302, 21.366], [-2.578, 2.23, 21.427], [-4.527, 3.763, 21.486], [-9.878, 0.687, 21.435], [-6.096, 5.831, 22.053], [-11.445, 2.813, 22.02], [-3.602, 6.126, 22.72], [-8.927, 3.068, 22.593], [-6.504, 2.564, 22.714], [-13.355, 5.683, 22.694], [-7.016, 0.103, 23.411], [-1.665, 3.222, 23.423], [-4.334, 1.68, 23.39], [-11.194, 4.772, 23.375], [-3.824, 4.116, 24.135], [-9.197, 1.098, 24.001], [-6.266, 4.548, 24.1], [-11.59, 1.558, 24.07], [-1.843, 1.255, 24.864], [-8.857, 4.234, 24.756], [-1.825, 5.374, 25.464], [-7.227, 2.193, 25.269], [-5.259, 0.61, 25.322], [-12.136, 3.73, 25.363]]}, "structure_relaxed_in_r2scan": {"lattice_angstrom": [[-1.519, 6.128, 0.0], [-12.153, 0.0, 0.0], [-5.685, -0.865, 41.423]], "species": ["Ti", "Ti", "Ti", "Ti", "P", "Ti", "Ti", "P", "P", "P", "P", "P", "Ti", "O", "Ti", "Ti", "Ti", "O", "Ti", "O", "O", "O", "Ti", "O", "O", "O", "O", "Ga", "O", "O", "O", "Ga", "Ga", "O", "Ga", "Ga", "Ga", "Ga", "O", "O", "O", "O", "O", "O", "O", "O", "Ga", "Ga", "Ga", "Ga", "O", "O", "O", "O", "Ga", "Ga", "Ga", "Ga", "O", "O", "O", "O", "O", "O", "O", "O", "Ga", "Ga", "Ga", "Ga", "O", "O", "O", "O", "Ga", "Ga", "Ga", "Ga", "O", "O", "O", "O", "O", "O", "O", "O", "Ga", "Ga", "Ga", "Ga", "O", "O", "O", "O", "Ga", "Ga", "Ga", "Ga", "O", "O", "O", "O", "O", "O", "O", "O", "Ga", "Ga", "Ga", "Ga", "O", "O", "O", "O", "Ga", "Ga", "Ga", "Ga", "O", "O", "O", "O", "O", "O", "O", "O", "Ga", "Ga", "Ga", "Ga", "O", "O", "O", "O", "Ga", "Ga", "Ga", "Ga", "O", "O", "O", "O", "O", "O", "O", "O", "Ga", "Ga", "Ga", "Ga", "O", "O", "O", "O", "Ga", "Ga", "Ga", "Ga", "O", "O", "O", "O", "O", "O", "O", "O", "Ga", "Ga", "Ga", "Ga", "O", "Ga", "O", "O", "O", "Ga", "Ga", "Ga", "O", "O", "O", "O", "O", "O", "O", "Ti", "O", "Ti", "Ti", "Ti", "Ti", "P", "Ti", "P", "P", "P", "P", "Ti", "P", "Ti", "Ti", "Ti", "Ti", "Ti", "P", "P", "Ti", "Ti", "P", "P", "Ti", "Ti", "P", "P", "Ti", "Ti", "Ti", "Ti", "P", "P", "Ti", "Ti", "P", "P", "Ti", "Ti", "P", "P", "Ti", "Ti", "Ti", "Ti", "P", "P", "Ti", "Ti", "P", "P", "Ti", "Ti", "P", "P", "Ti", "Ti", "Ti", "Ti", "P", "P", "Ti", "Ti", "P", "P", "Ti", "Ti", "P", "P"], "cartesian_positions_angstrom": [[-3.677, 0.637, -15.456], [-10.401, 3.451, -15.257], [-9.502, 0.423, -15.32], [-4.335, 3.62, -15.076], [-12.497, 4.62, -14.687], [-0.866, 0.132, -14.595], [-7.632, 3.176, -14.365], [-5.686, 1.646, -14.094], [-9.285, 5.2, -14.021], [-2.332, 2.328, -14.049], [-4.747, 5.432, -13.527], [-9.552, 1.803, -13.279], [-12.006, 2.656, -12.955], [-12.296, 0.512, -12.769], [-7.494, 5.729, -12.517], [-12.069, 5.673, -12.477], [-3.891, 1.456, -12.469], [-7.229, 3.829, -12.318], [-2.962, 4.952, -12.069], [-11.03, 4.016, -11.877], [-1.342, 4.002, -11.75], [-4.037, 3.41, -11.658], [-7.573, 2.27, -11.386], [-7.189, 0.322, -11.15], [-4.467, 0.331, -10.814], [-10.594, 0.086, -10.605], [-3.064, 6.081, -10.582], [-10.545, 3.389, -10.224], [-9.034, 2.316, -10.151], [-12.062, 2.288, -9.951], [-6.154, 2.321, -10.02], [-1.436, 3.302, -10.019], [-4.577, 3.218, -9.925], [-2.927, 2.303, -9.66], [-5.992, 0.421, -9.543], [-12.138, 0.414, -9.495], [-3.037, 0.409, -9.46], [-9.211, 0.508, -9.394], [-10.563, 4.697, -8.899], [-7.571, 4.815, -8.792], [-4.572, 4.66, -8.774], [-1.47, 4.669, -8.755], [-7.666, 0.67, -8.221], [-4.506, 0.673, -8.109], [-1.474, 0.589, -8.072], [-10.63, 0.631, -8.058], [-9.051, 4.854, -7.524], [-6.137, 4.854, -7.453], [-3.042, 4.861, -7.36], [-12.145, 4.852, -7.376], [-9.12, 2.938, -7.184], [-12.16, 2.938, -7.126], [-6.066, 2.927, -7.136], [-3.027, 2.965, -7.018], [-7.598, 1.964, -6.858], [-1.52, 1.941, -6.792], [-4.549, 1.962, -6.769], [-10.63, 1.994, -6.776], [-1.505, 5.234, -6.234], [-10.602, 5.17, -6.287], [-7.612, 5.239, -6.241], [-4.585, 5.216, -6.254], [-10.633, 1.499, -5.021], [-7.603, 1.52, -5.059], [-4.558, 1.488, -5.009], [-1.514, 1.488, -5.018], [-1.519, 4.751, -4.484], [-10.634, 4.751, -4.484], [-7.596, 4.751, -4.484], [-4.557, 4.751, -4.484], [-12.153, 3.757, -4.196], [-9.115, 3.757, -4.196], [-6.076, 3.757, -4.196], [-3.038, 3.757, -4.196], [-12.153, 1.848, -3.866], [-9.115, 1.848, -3.866], [-6.076, 1.848, -3.866], [-3.038, 1.848, -3.866], [-1.519, 6.085, -3.178], [-10.634, 6.085, -3.178], [-7.596, 6.085, -3.178], [-4.557, 6.085, -3.178], [-10.634, 2.013, -2.462], [-7.596, 2.013, -2.462], [-4.557, 2.013, -2.462], [-1.519, 2.013, -2.462], [-10.634, 0.123, -1.775], [-7.596, 0.123, -1.775], [-4.557, 0.123, -1.775], [-1.519, 0.123, -1.775], [-12.153, 4.341, -1.445], [-9.115, 4.341, -1.445], [-6.076, 4.341, -1.445], [-3.038, 4.341, -1.445], [-10.634, 3.348, -1.156], [-7.596, 3.348, -1.156], [-4.557, 3.348, -1.156], [-1.519, 3.348, -1.156], [-12.153, 0.476, -0.616], [-9.115, 0.476, -0.616], [-6.076, 0.476, -0.616], [-3.038, 0.476, -0.616], [-10.634, 2.88, 0.616], [-7.596, 2.88, 0.616], [-4.557, 2.88, 0.616], [-1.519, 2.88, 0.616], [-12.153, 0.008, 1.156], [-9.115, 0.008, 1.156], [-6.076, 0.008, 1.156], [-3.038, 0.008, 1.156], [-12.153, 5.143, 1.445], [-9.115, 5.143, 1.445], [-6.076, 5.143, 1.445], [-3.038, 5.143, 1.445], [-12.153, 3.233, 1.775], [-9.115, 3.233, 1.775], [-6.076, 3.233, 1.775], [-3.038, 3.233, 1.775], [-12.153, 1.343, 2.462], [-9.115, 1.343, 2.462], [-6.076, 1.343, 2.462], [-3.038, 1.343, 2.462], [-10.634, 3.399, 3.178], [-7.596, 3.399, 3.178], [-4.557, 3.399, 3.178], [-1.519, 3.399, 3.178], [-10.634, 1.509, 3.866], [-7.596, 1.509, 3.866], [-4.557, 1.509, 3.866], [-1.519, 1.509, 3.866], [-12.153, 5.727, 4.196], [-9.115, 5.727, 4.196], [-6.076, 5.727, 4.196], [-3.038, 5.727, 4.196], [-10.634, 4.734, 4.484], [-7.596, 4.734, 4.484], [-4.557, 4.734, 4.484], [-1.519, 4.734, 4.484], [-12.159, 1.849, 5.041], [-9.116, 1.843, 5.027], [-6.075, 1.864, 5.028], [-3.037, 1.863, 5.029], [-10.662, 4.27, 6.247], [-7.614, 4.217, 6.224], [-4.546, 4.258, 6.255], [-1.504, 4.305, 6.286], [-9.106, 1.388, 6.804], [-3.056, 1.41, 6.807], [-12.165, 1.376, 6.817], [-6.077, 1.438, 6.812], [-4.571, 0.382, 7.07], [-7.579, 0.396, 7.106], [-10.638, 0.412, 7.13], [-1.54, 0.398, 7.121], [-9.138, 4.579, 7.38], [-6.097, 4.571, 7.359], [-3.024, 4.606, 7.438], [-12.151, 4.64, 7.459], [-9.174, 2.728, 8.082], [-2.987, 2.746, 8.115], [-6.092, 2.768, 8.126], [-12.155, 2.715, 8.145], [-7.628, 4.792, 8.738], [-10.663, 4.781, 8.798], [-4.527, 4.804, 8.826], [-1.497, 4.732, 8.97], [-10.658, 2.82, 9.453], [-1.474, 2.829, 9.54], [-7.624, 3.025, 9.685], [-4.544, 3.038, 9.644], [-4.568, 1.15, 9.661], [-6.096, 0.18, 9.774], [-7.648, 1.114, 9.844], [-1.411, 0.926, 9.871], [-10.668, 0.933, 9.948], [-3.04, 0.143, 9.945], [-10.631, 6.135, 10.086], [-13.645, 6.017, 10.376], [-9.247, 3.157, 10.67], [-6.071, 3.415, 10.797], [-2.934, 2.972, 10.825], [-7.537, 5.655, 11.45], [-12.153, 3.136, 10.93], [-10.335, 5.324, 11.683], [-4.936, 6.014, 11.691], [-10.325, 3.485, 12.28], [-13.48, 5.646, 12.193], [-6.159, 4.668, 12.424], [-3.786, 1.622, 12.58], [-1.523, 3.361, 12.472], [-8.821, 5.958, 12.789], [-9.136, 1.363, 13.38], [-11.583, 1.221, 13.354], [-3.9, 4.008, 13.428], [-8.328, 3.915, 13.793], [-1.859, 1.248, 13.89], [-5.19, 0.567, 14.267], [-1.891, 5.215, 14.427], [-11.953, 3.742, 14.298], [-7.063, 2.072, 14.694], [-10.76, 5.824, 15.228], [-4.654, 5.646, 15.223], [-3.82, 2.563, 15.37], [-9.911, 2.752, 15.337], [-11.318, 0.666, 15.919], [-5.95, 3.657, 16.1], [-7.927, 5.223, 15.909], [-1.044, 2.241, 16.021], [-7.957, 1.168, 16.672], [-2.616, 4.278, 16.602], [-5.468, 1.472, 17.407], [-12.301, 4.582, 17.299], [-9.87, 4.173, 17.246], [-3.049, 1.001, 17.228], [-10.355, 1.687, 17.926], [-5.007, 4.714, 18.0], [-7.72, 3.202, 17.993], [-0.872, 0.145, 17.996], [-7.192, 5.612, 18.713], [-12.523, 2.581, 18.665], [-9.609, 6.075, 18.748], [-2.778, 2.991, 18.683], [-5.284, 2.76, 19.395], [-12.155, 5.856, 19.322], [-3.734, 0.647, 19.985], [-10.582, 3.713, 19.926], [-8.616, 2.207, 19.992], [-3.299, 5.249, 19.982], [-7.235, 4.23, 20.683], [-0.421, 1.174, 20.659], [-6.477, 1.164, 20.73], [-1.164, 4.24, 20.678], [-9.377, 5.264, 21.357], [-2.539, 2.195, 21.396], [-4.489, 3.733, 21.456], [-9.818, 0.645, 21.414], [-6.051, 5.813, 22.058], [-11.393, 2.781, 21.995], [-3.546, 6.113, 22.755], [-8.864, 3.042, 22.63], [-6.455, 2.561, 22.707], [-13.304, 5.655, 22.665], [-6.949, 0.094, 23.378], [-1.624, 3.22, 23.349], [-4.278, 1.672, 23.41], [-11.134, 4.742, 23.364], [-3.763, 4.083, 24.15], [-9.152, 1.061, 23.998], [-6.204, 4.521, 24.107], [-11.543, 1.534, 24.014], [-1.814, 1.265, 24.858], [-8.813, 4.231, 24.764], [-1.751, 5.37, 25.496], [-7.168, 2.135, 25.273], [-5.216, 0.604, 25.343], [-12.096, 3.701, 25.354]]}}], "notes_on_the_results": {"notes": ["in cell 1 one or more of the contact's atoms have at least four O neighbours, as in their oxide, which the mixed layer's thickness can miss; the barrier is that of this reacted interface", "in cell 1 the two interfaces together hold much more O than the semiconductor's formula gives, as the search could add and remove atoms; a real contact with less O to draw on could have another barrier", "at electron barriers under 0.31 eV the Fermi level is inside r²SCAN's own conduction band, whose electrons may hold the barrier up", "a negative interface energy may mean that the two crystals gain by reacting, or may come from where a free chemical potential was put in its range. The barrier is that of the arrangements found, and another search could give a different one", "the search could add or remove atoms at the chemical potentials given, as if from a reservoir, and the interface energy includes what that gained; had the two crystals been their only source, with pure elements left over, the same cells would give 1.26 J/m², or less if those elements reacted in turn", "the valence edge is the highest level on the k-mesh, without spin–orbit coupling, so the gap and the hole barrier may be a little over this method's converged values"]}, "run_times": ["structure search with the learned potential PET-MAD (256 atoms): 1,265 s on 16 vCPUs (AMD EPYC).", "r²SCAN relaxation (256 atoms): 1,190 s on 16 vCPUs (Intel Xeon).", "r²SCAN single point (256 atoms): 1,873 s on 16 vCPUs (AMD EPYC)."]}